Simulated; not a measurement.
{"formula": "Ca3Cu3Ge", "space_group": "C2/m", "property": "plasma frequency and Fermi velocity", "method": {"name": "r²SCAN", "program": "The DFT code and BoltzTraP2 26.3.1", "known_error": "In our tests on 28 metals, its plasma frequencies missed the measured ones by 13% in the median and were mostly too high, most of all in the magnets Fe and FeSn, at 1.7 and 2.6 times the measured."}, "notes": ["BoltzTraP2 interpolated the bands from 1564 irreducible k-points. The sums over the Fermi surface are at 300 K, without spin–orbit coupling. The plasma frequency is Drude's, unscreened. All electrons are taken to have one mean free path λ, which isn't calculated. Correlations that make electrons heavier are left out."], "structure": {"cell": {"a": 10.49, "b": 4.28, "c": 14.493, "beta": 110.24}, "sites": [["Ca", "4i", 0.0408, 0, 0.3905], ["Ca", "4i", 0.106, 0, 0.9222], ["Ca", "4i", 0.2574, 0, 0.2339], ["Cu", "4i", 0.3578, 0, 0.46], ["Cu", "4i", 0.4074, 0, 0.9219], ["Cu", "4i", 0.4414, 0, 0.7657], ["Ge", "4i", 0.2496, 0, 0.6082]], "relaxed_in": "r²SCAN", "starting_structure": "a calculated one from the Alexandria database"}, "values": {"plasma_frequency_eV": 3.12, "rms_fermi_velocity_1e5_m_per_s": 4.26, "resistivity_times_mean_free_path_1e-16_ohm_m2": 23.3, "lowest_plasma_frequency_eV": 1.8, "highest_plasma_frequency_eV": 3.83, "resistivity_times_mean_free_path_along_best_axis_1e-16_ohm_m2": 15.0, "resistivity_times_mean_free_path_along_worst_axis_1e-16_ohm_m2": 59.5}, "ground_state": {"method": "r²SCAN", "program": "dft", "energy_above_hull_meV_per_atom": 121, "magnetic_order": "none"}, "notes_on_the_results": {"notes": ["The plasma frequency is 3.83 eV along b, 3.37 at 7° from the normal to the ab plane and 1.80 at 7° from a, with a root mean square of 3.12. On their own k-mesh, these sums have 0.45 states per eV and atom at the Fermi level.", "The resistivity times λ is 15.0 × 10⁻¹⁶ Ω m² along b, 22.0 at 8° from the normal to the ab plane and 59.5 at 8° from a, with a harmonic mean of 23.3."]}, "run_times": {"this_property": ["r²SCAN single point with band energies, 8 runs (14 atoms, 144 k-points): from 23 s (bands at 82 k-points) to 79 s (bands at 614 k-points) on 16 vCPUs (Intel Xeon), summing to 7.7 min.", "BoltzTraP2, band interpolation and Boltzmann transport, 4 runs (14 atoms): from 3 s (7 bands, 82 irreducible k-points) to 21 s (8 bands, 1,564 irreducible k-points) on 4 vCPUs (Intel Xeon), summing to 31 s.", "Together these used 2.1 vCPU-hours."]}}